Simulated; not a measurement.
{"formula": "Sr2ZnTiS5", "space_group": "Cmc2_1", "property": "effective masses", "method": {"name": "r²SCAN without spin–orbit coupling or phonons, as the bare bands' conductivity masses, averaged over each edge's carriers at 300 K", "program": "The DFT code and BoltzTraP2 26.3.1"}, "notes": ["A carrier's mass is the harmonic mean over directions.", "The distance to the next band is the least at one k-point, among the states within 0.1 eV of the edge.", "Values are capped at 50 mₑ. A heavier mass is only rough, and the interpolation's noise can make it far too light.", "Coordinates of k are in the reciprocal axes of the conventional cell."], "caution": "Some of these results are doubtful; see the notes after them.", "values": {"electron_mass_mₑ": 0.93, "electron_masses_by_direction_mₑ": {"along a": 0.34, "along c": 3.4, "along b": "over 50"}, "electron_density_of_states_mass_mₑ": 2.5, "effective_density_of_conduction_states_at_300_K_per_cm3": 1e+20, "conduction_bottom_at": "zone-boundary point k = (0, 1, 0)", "distance_to_the_next_conduction_band_eV": 0.0, "hole_mass_mₑ": 1.1, "hole_masses_by_direction_mₑ": {"along a": 0.94, "along c": 0.95, "along b": 1.9}, "hole_density_of_states_mass_mₑ": 1.5, "effective_density_of_valence_states_at_300_K_per_cm3": 4.8e+19, "valence_top_at": "Γ", "distance_to_the_next_valence_band_eV": 0.0}, "structure": {"cell": {"a": 3.819, "b": 17.134, "c": 12.116}, "sites": [["Sr", "4a", 0, 0.1098, 0], ["Sr", "4a", 0, 0.1277, 0.38], ["Zn", "4a", 0, 0.4404, 0.2387], ["Ti", "4a", 0, 0.2139, 0.6689], ["S", "4a", 0, 0.0677, 0.6341], ["S", "4a", 0, 0.2829, 0.0357], ["S", "4a", 0, 0.3015, 0.3066], ["S", "4a", 0, 0.3501, 0.6837], ["S", "4a", 0, 0.4998, 0.4037]], "relaxed_in": "r²SCAN", "starting_structure": "a calculated one from the Alexandria database"}, "ground_state": {"method": "r²SCAN", "program": "dft", "energy_above_hull_meV_per_atom": 50, "magnetic_order": "none"}, "notes_on_the_results": {"notes": ["The conduction band comes within 0.02 eV of its bottom at Γ too.", "Electrons, whose edge lies at the zone-boundary point k = (0, 1, 0): 0.34 mₑ along a, 3.36 along c and 550 along b, with a harmonic mean of 0.93. Their band comes within 0.02 eV of that edge at Γ, where the gap counts as direct. Their density-of-states mass, with all bands and valleys, is 2.55 mₑ. At the edge's own wavevector, the next band lies 0.16 eV higher. Among the states within 0.1 eV of the edge, that vertical distance falls to zero.", "The gap of these bands, 0.66 eV, is well under HSE06's with spin–orbit coupling, 1.27, so their edges may be other states than the real ones, or have other shapes.", "The remaining notes are on the crystal's structure and ground state.", "At its size, the gap in r²SCAN is typically 20 to 40% too narrow, by our tests, and can be under half the real one."], "on_the_method": {"known_error": "These bands' gap is far from HSE06's, which our tests don't cover, and a light band's mass can then be off by a factor of two or more."}}, "run_times": {"this_property": ["r²SCAN single point with band energies, 6 runs (18 atoms, 81 k-points): from 17 s (bands at 34 k-points) to 46 s (bands at 320 k-points) on 16 vCPUs (AMD EPYC), summing to 3.2 min.", "BoltzTraP2, band interpolation and Boltzmann transport (18 atoms, 6 bands, 476 irreducible k-points): 14 s on 4 vCPUs (AMD EPYC).", "Together these used 52 vCPU-minutes."]}}